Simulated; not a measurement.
{"series": "decomposition of an adsorbed fragment, as the crystal changes (reaction: CH₃* → CH₂* + H*; face: (001)-2×1; cover of the other sites: none; other atom's group: H; strain: that of growth on Si; at the two atoms of one dimer (Si–CH₃ and Si–H))", "what_changes": "the crystal", "about": "These values are gathered from the members' own records, and the series may have further members that aren't given here. A pair of members is compared in the methods that have both. The methods disagree on it if two put it in opposite orders, each by more than any stated margin, and it's otherwise too close to tell if one is within that margin. Signs are counted likewise. A percentage is null where the mean size is within the margin. Agreement between methods doesn't show that they're right.", "quantities": [{"quantity": "the reaction energy, in eV", "methods_and_checks": ["Plane-wave PAW DFT on slabs in the DFT code, with no zero-point terms. A learned potential proposed the structures, r²SCAN+rVV10 converged them, and any other method is a single point on those. This sort of step missed our check against measurements. Against a barrier that we estimated from the measured lifetime of SiH₃ on Si(001) and an assumed prefactor, with zero-point terms added and the lowest of our mechanisms, r²SCAN+rVV10 was 0.34 eV too low (36% of its size). On the same structures the error was 0.34 eV (37%) in HSE06-D3(BJ), 0.53 eV (56%) in rev-vdW-DF2, 0.40 eV (43%) in RPBE. RPBE has no dispersion term, so can put a state that dispersion binds, as it does a large adsorbed molecule, far too high. The methods' agreement is therefore also counted without it."], "members": [{"member": "Si", "note": "Its own record lists a doubt. In one of its states a bare dimer is flat, and the methods disagree on what that costs.", "r²SCAN+rVV10": 0.33, "HSE06-D3(BJ)": 0.43, "rev-vdW-DF2": 0.56, "RPBE": 0.7}, {"member": "Si₀.₅Ge₀.₅", "note": "Its own record lists a doubt.", "r²SCAN+rVV10": 0.23, "HSE06-D3(BJ)": 0.3, "rev-vdW-DF2": 0.27, "RPBE": 0.48}], "agreement": {"margin": 0.03, "all methods but RPBE": {"on_each_member's_sign": {"agree": 2, "disagree": 0}, "on_each_pair's_order": {"agree": 1, "disagree": 0}}, "all methods": {"on_each_member's_sign": {"agree": 2, "disagree": 0}, "on_each_pair's_order": {"agree": 1, "disagree": 0}}, "HSE06-D3(BJ) against r²SCAN+rVV10": {"on_each_member's_sign": {"agree": 2, "disagree": 0}, "on_each_pair's_order": {"agree": 1, "disagree": 0}, "mean_difference": 0.085, "mean_absolute_difference_as_percent_of_the_mean_size": 30.4, "mean_absolute_difference_in_changes_between_members_as_percent_of_their_mean_size": 30.0}, "rev-vdW-DF2 against r²SCAN+rVV10": {"on_each_member's_sign": {"agree": 2, "disagree": 0}, "on_each_pair's_order": {"agree": 1, "disagree": 0}, "mean_difference": 0.135, "mean_absolute_difference_as_percent_of_the_mean_size": 48.2, "mean_absolute_difference_in_changes_between_members_as_percent_of_their_mean_size": 190.0}, "RPBE against r²SCAN+rVV10": {"on_each_member's_sign": {"agree": 2, "disagree": 0}, "on_each_pair's_order": {"agree": 1, "disagree": 0}, "mean_difference": 0.31, "mean_absolute_difference_as_percent_of_the_mean_size": 110.7, "mean_absolute_difference_in_changes_between_members_as_percent_of_their_mean_size": 120.0}}}]}